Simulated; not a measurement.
{"formula": "CsNaPdAs2", "space_group": "Cmcm", "property": "refractive index and optical absorption", "method": {"name": "r²SCAN+rVV10 by independent particles, moved to HSE06's gap, without excitons, local fields, phonons or spin–orbit coupling", "program": "dft", "known_error": "In our tests on 54 crystals with direct gaps over 1.2 eV, it missed the refractive index measured below the gap by 3% on average, while Abbe numbers were about a quarter too high, and absorption near the edge was often only half the measured."}, "notes": ["The onsets share the error of HSE06's gap. In our tests on nine compounds of Pd, Pt or Ir without moments, none an oxide, fluoride or chloride, HSE06 missed the measured gap by 0.3 eV on average, either way.", "Coordinates of k are in the reciprocal axes of the conventional cell."], "caution": "The crystal's structure or ground state is in some doubt; see the notes after the results.", "values": {"refractive_index_at_long_wavelengths": 3.18, "electronic_permittivity": 10.1, "refractive_index_at_589_nm": 3.48, "refractive_index_at_589_nm_by_polarisation": {"along a": 3.5, "along b": 3.5, "along c": 3.74}, "birefringence_at_long_wavelengths": 0.522, "birefringence_at_589_nm": 0.248, "abbe_number": null, "onset_of_direct_absorption_at_1_per_μm_eV": 1.45, "onset_above_band_gap_eV": 0.1, "onset_of_direct_absorption_at_10_per_μm_eV": 1.58, "direct_absorption_at_589_nm_per_μm": 41, "efficiency_of_an_ideal_solar_cell_0.5_μm_thick_by_direct_absorption_percent": 30.0}, "structure": {"cell": {"a": 6.901, "b": 12.899, "c": 5.986}, "sites": [["Cs", "4c", 0, 0.4006, 0.25], ["Na", "4c", 0, 0.799, 0.25], ["Pd", "4a", 0, 0, 0], ["As", "8g", 0.1739, 0.125, 0.25]], "relaxed_in": "r²SCAN+rVV10", "starting_structure": "a calculated one, made by putting other elements into a structure from the Materials Project or the Crystallography Open Database and relaxing it with the learned potential PET-OMat"}, "ground_state": {"method": "r²SCAN+rVV10", "program": "dft", "energy_above_hull_meV_per_atom": 1, "magnetic_order": "none"}, "notes_on_the_results": {"notes": ["Every transition is moved up by 0.44 eV, which makes the least direct gap 1.43 eV, as in HSE06. The band gap in HSE06 is 1.35 eV, and without phonons nothing is absorbed between the two.", "The transition across r²SCAN+rVV10's least direct gap, at a point near k = (0.54, 0, 0), is forbidden or nearly so: its Kane energy 2|p|²/m is under 0.01 eV. The first transition at that point whose mean Kane energy is 1 eV or more lies 0.93 eV higher.", "Some polarisation reaches 1 per μm at 1.44 eV, and at 1.63 eV all of them do, a spread of 0.19 eV. By axis, it is first reached at 1.63 eV along a, 1.47 eV along b and 1.44 eV along c.", "Up to 8 eV, the mean ε₂, smoothed by 0.1 eV, has a peak of 15 at 2.0 eV.", "Light of 589 nm lies above the direct gap, so the index there is the real part of a complex one, which we haven't tested and which can change fast with the wavelength. The mean index doesn't rise from 656 nm to 486, where it is 4.46 and 2.33, so it has no Abbe number.", "Sunlight (AM1.5G) offers 34.6 mA/cm² above the band gap of 1.35 eV, of which a film 500 nm thick on a mirror, with no reflection at its front, absorbs 30.9 by direct transitions. With only the radiative loss of a perfect absorber with that gap, a film's efficiency would be 30.0%.", "The remaining notes are on the crystal's structure and ground state.", "At its size, the gap in r²SCAN+rVV10 is typically 20 to 40% too narrow, by our tests, and can be under half the real one."]}, "run_times": {"this_property": ["HSE06 single point with band energies (10 atoms, 64 k-points, bands at 4 k-points): 22 s on 16 vCPUs (AMD EPYC).", "r²SCAN+rVV10 single point with independent-particle optics (10 atoms, 120 k-points, 60-point k-mesh for the optics, 125 bands, k·p interpolation between the k-points): 63 s on 4 vCPUs (Intel Xeon).", "r²SCAN+rVV10 single point with independent-particle optics (10 atoms, 120 k-points, 1 k-point for the optics, 26 empty bands): 37 s on 4 vCPUs (Intel Xeon).", "Together these used 13 vCPU-minutes."]}}